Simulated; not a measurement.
{"formula": "AlP", "space_group": "F-43m", "property": "a dopant's or impurity's charge states, levels and formation energy", "of": {"defect": "Nb on Al's site"}, "series": ["Guests on Al's site in AlP (F-43m)", "Nb on Al's site in different crystals"], "results": {"r²SCAN": {"method": {"name": "r²SCAN supercell at one k-point, searched from several starting structures in PBEsol, corrected for its size, and set against HSE06's band edges, with the energies of the states that are stable or nearly so from a larger supercell of 128 atoms", "program": "VASP 6.6.1 for the supercells and the alignment of the band edges, and our DFT code for the host's permittivities, gap in HSE06 and competing phases, with our own scripts for the search, the relaxations and the size correction", "known_error": "As it's run here, against 33 measured levels of 4d and 5d metals on a site (21 in Si or Ge), this method was 0.18 eV off on average, or 14% of the gap (35% at worst), and mostly too high, where guessing mid-gap is 26% off. Any that it didn't find in the gap (5) count as at its edge. That passed our mark. The tests of the method as it's run here weren't blind: the calculation, and our rules for which values count, were refined after results on those cases had been seen, though nothing was fitted to them. Formation energies were checked only for 8 interstitial 3d metals in Si, and were 0.43 eV (16%) from measured ones on average, and mostly too low.", "formation_energies": "They are VASP's, all shifted by under 0.01 eV, which is our DFT code's difference from it on single points at a charge of 0, each with its own elements. That is because VASP's PAW files here are lighter."}, "values": {"host_band_gap_in_HSE06_eV": 2.28, "stable_charges": [2, 1, 0], "transition_levels": [{"charges": "+2/+1", "above_valence_band_eV": 0.51, "below_conduction_band_eV": 1.78}, {"charges": "+1/0", "above_valence_band_eV": 1.1, "below_conduction_band_eV": 1.18}], "formation_energy_with_fermi_level_at_valence_band_top_eV": {"+2": 1.15, "+1": 1.66, "0": 2.76, "-1": 5.29}, "formation_energy_with_fermi_level_in_mid_gap_eV": 2.76, "growth_for_these_energies": {"favours_the_defect": "most", "chemical_potentials_from_elements_at_0_K_eV": {"Nb": -1.02, "Al": -0.3}, "in_equilibrium_with": ["solid NbP from the Materials Project"]}, "unpaired_electrons": {"+2": 0, "+1": 1, "0": 2}, "capture_of_a_carrier": {"charge_before": 1, "captures": "electron", "zero_phonon_line_eV": 1.18, "relaxation_energy_eV": 0.17, "mean_phonon_energy_meV": 46, "huang_rhys_factor": 3.7, "classical_barrier_to_nonradiative_capture_eV": 1.5, "emission_peak_if_radiative_eV": 1.01, "emission_width_at_300_K_eV": 0.25}}, "bader_charges": {"method": "Bader's partition of r²SCAN's density in our DFT code, on VASP's structures and spins, in units of e. They are usually much smaller than formal charges.", "by_the_cell's_charge": {"+2": {"guest": 1.62, "atom_that_it_replaces": 2.21, "nearest_neighbours": [{"element": "P", "count": 4, "mean_charge": -1.75, "in_the_perfect_crystal": -2.21}]}, "+1": {"guest": 1.5, "atom_that_it_replaces": 2.21, "nearest_neighbours": [{"element": "P", "count": 4, "mean_charge": -1.87, "in_the_perfect_crystal": -2.21}]}, "0": {"guest": 1.33, "atom_that_it_replaces": 2.21, "nearest_neighbours": [{"element": "P", "count": 4, "mean_charge": -1.98, "in_the_perfect_crystal": -2.21}]}}}, "second_code": {"method": "Our DFT code repeated the stable states in r²SCAN as single points on VASP's structures and spins, with its own PAW files and its own energies of the elements. It then searched each for a lower electronic state, with the spin free and the atoms held. The structures, the band edges, any change in a larger supercell and any hydrogen-like estimate are taken from the first calculation, so those aren't checked.", "levels_above_valence_band": {"(+2/+1)": {"VASP_eV": 0.51, "dft_eV": 0.51, "difference_as_percent_of_the_gap": 0.0}, "(+1/0)": {"VASP_eV": 1.1, "dft_eV": 1.1, "difference_as_percent_of_the_gap": -0.2}}, "formation_energy_from_the_elements_in_mid_gap": {"VASP_eV": 2.04, "dft_eV": 2.04, "difference_as_percent": 0.0}, "search_by_charge": {"+2": "It found no state more than 0.05 eV lower.", "+1": "It found no state more than 0.05 eV lower.", "0": "It found no state more than 0.05 eV lower."}}, "g0w0": {"method": "Our DFT code ran G₀W₀ from r²SCAN, without spin–orbit coupling, on the host's own cell, with a k-mesh of 4×4×4, and on the defect's closed shells, with the supercell's 54 sites and one k-point. A closed shell's quasiparticle gives the level with the atoms held, and our own code corrects that for the cell's size, taking its charge as a point. VASP's energy of the relaxation that follows is added where an electron leaves, and subtracted where one arrives. A level that takes several electrons at once is the mean of its steps. These levels weren't converged in the cell's size or checked against measurements, and a d or f level can depend strongly on the functional from which G₀W₀ starts.", "host's_gap_eV": 2.67, "levels": {"(+2/+1)": {"r²SCAN's_level_as_percent_of_HSE06's_gap": 22, "G₀W₀'s_level_above_its_valence_band_eV": 0.67, "as_percent_of_its_gap": 25, "steps": [{"from_charge": 2, "to_charge": 1, "G₀W₀'s_level_with_the_atoms_held_eV": 0.83, "r²SCAN's_relaxation_energy_eV": 0.17}]}}}}, "HSE06": {"method": {"name": "HSE06 supercell at one k-point, with the atoms relaxed from where r²SCAN left them after a search in PBEsol, and corrected for its size, with r²SCAN's changes of energy in a larger supercell of 128 atoms", "program": "Our DFT code, after the semilocal runs in VASP 6.6.1, with our own scripts for the search, the relaxations and the size correction", "known_error": "As it's run here, against 33 measured levels of 4d and 5d metals on a site (21 in Si or Ge), this method was 0.12 eV off on average, or 10% of the gap (32% at worst), and mostly too high, where guessing mid-gap is 26% off. Any that it didn't find in the gap (6) count as at its edge. That passed our mark. The tests of the method as it's run here weren't blind: the calculation, and our rules for which values count, were refined after results on those cases had been seen, though nothing was fitted to them."}, "values": {"host_band_gap_eV": 2.28, "stable_charges": [2, 1, 0], "transition_levels": [{"charges": "+2/+1", "above_valence_band_eV": 0.33, "below_conduction_band_eV": 1.95}, {"charges": "+1/0", "above_valence_band_eV": 1.0, "below_conduction_band_eV": 1.28}], "capture_of_a_carrier": {"charge_before": 1, "captures": "electron", "zero_phonon_line_eV": 1.28, "relaxation_energy_eV": 0.18, "mean_phonon_energy_meV": 46, "huang_rhys_factor": 3.9, "classical_barrier_to_nonradiative_capture_eV": 1.68, "emission_peak_if_radiative_eV": 1.1, "emission_width_at_300_K_eV": 0.25}}}, "DD-RSH-CAM": {"method": {"name": "DD-RSH-CAM supercell at one k-point, with the atoms relaxed from where r²SCAN left them after a search in PBEsol, and corrected for its size, with r²SCAN's changes of energy in a larger supercell of 128 atoms", "program": "Our DFT code, after the semilocal runs in VASP 6.6.1, with our own scripts for the search, the relaxations and the size correction", "known_error": "As it's run here, against 31 measured levels of 4d and 5d metals on a site (21 in Si or Ge), this method was 0.17 eV off on average, or 13% of the gap (32% at worst), and mostly too high, where guessing mid-gap is 25% off. Any that it didn't find in the gap (6) count as at its edge. That passed our mark. It gave no value for 2 more. The tests of the method as it's run here weren't blind: the calculation, and our rules for which values count, were refined after results on those cases had been seen, though nothing was fitted to them."}, "values": {"host_band_gap_eV": 2.49, "stable_charges": [2, 1, 0], "transition_levels": [{"charges": "+2/+1", "above_valence_band_eV": 0.41, "below_conduction_band_eV": 2.08}, {"charges": "+1/0", "above_valence_band_eV": 1.05, "below_conduction_band_eV": 1.44}], "capture_of_a_carrier": {"charge_before": 1, "captures": "electron", "zero_phonon_line_eV": 1.44, "relaxation_energy_eV": 0.19, "mean_phonon_energy_meV": 47, "huang_rhys_factor": 4.0, "classical_barrier_to_nonradiative_capture_eV": 2.1, "emission_peak_if_radiative_eV": 1.25, "emission_width_at_300_K_eV": 0.26}}}}, "agreement": "The functionals r²SCAN, HSE06 and DD-RSH-CAM agree that this defect can turn positive (a donor level), and that it is stable at a charge of +2, +1 and 0. A level counts here however deep it is, and needn't dope the crystal. Of the levels that can be compared, (+2/+1) differs most: r²SCAN, HSE06 and DD-RSH-CAM put it 22%, 14% and 16% of the way up their gaps, and differ by 8% of the gap. These results aren't independent: the hybrids start from r²SCAN's structures and spins, or from each other's, and try no other charge, and r²SCAN takes HSE06's band edges.", "formation_energy_from_the_elements_in_mid_gap": {"about": "The guest comes from its element at 0 K, and any atom that it replaces returns to its own, so no compound limits their chemical potentials. The Fermi level is in the middle of HSE06's gap, and each method has its own lowest charge there. The elements have r²SCAN's structures and magnetic orders in each method, but for weak moments and moves worth under 0.05 eV, and any change that r²SCAN found in a larger supercell is added in each. Unless it's noted otherwise, the r²SCAN and rev-vdW-DF2 values are VASP's, shifted by our DFT code's difference from it on single points in r²SCAN. The HSE06 value comes from the same code and supercells as its levels, with no dispersion forces. The rev-vdW-DF2 value comes from single points in VASP on r²SCAN's structures and spins, at each charge within 0.5 eV of the lowest in r²SCAN. HSE06's and rev-vdW-DF2's formation energies haven't been checked against measurements. The charge in mid-gap is 0 in r²SCAN, 0 in HSE06, +1 in rev-vdW-DF2. HSE06's value rests on elemental Nb, and a hybrid is poorly suited to a metal with partly filled d bands.", "r²SCAN": {"program": "VASP, shifted towards our DFT code", "charge": 0, "energy_eV": 2.04}, "HSE06": {"program": "our DFT code", "charge": 0, "energy_eV": 2.02, "by_charge_with_fermi_level_at_valence_band_top_eV": {"+2": 0.68, "+1": 1.01, "0": 2.02}}, "rev-vdW-DF2": {"program": "VASP, shifted towards our DFT code", "charge": 1, "energy_eV": 2.39}, "agreement": {"on_the_sign": "they agree", "spread_eV": 0.37, "spread_as_percent_of_the_mean_size": 17}}, "explaining_quantities": {"about": "These are for the first supercell, and the charges that came out stable, except those whose energy is only an estimate. Each functional relaxes from the last one's structure, and stops once it's predicted to gain under 8 meV more (16 in r²SCAN, after its first step), so distances may be a few hundredths of an Å off its own minimum, or still the last one's. One k-point can split bonds that should be equal, by as much as 6% for a soft centre in a narrow gap, and so a splitting of that size doesn't show a real distortion. A guest's move off its site may be false too. Orbitals are Kohn–Sham ones at the supercell's one k-point, which misses the band edges, and count from that functional's own valence-band top with no correction for the cell's charge, so they aren't transition levels. The nearest atoms needn't all be bonded.", "host_band_edges_on_r²SCAN's_structure_with_the_mean_potentials_aligned": {"r²SCAN": {"valence_band_top_eV": 0.0, "conduction_band_bottom_eV": 1.93}, "HSE06": {"valence_band_top_eV": -0.3, "conduction_band_bottom_eV": 1.98}}, "host_static_permittivity_in_r²SCAN_principal_values": [9.5, 9.5, 9.5], "r²SCAN": {"moments_and_shares": "within VASP's atomic spheres", "nearest_atoms_of_the_replaced_atom_Å": {"P": [2.37, 2.37, 2.37, 2.37]}, "by_charge": {"+2": {"nearest_atoms_Å": {"P": [2.41, 2.42, 2.42, 2.42]}, "guest_off_its_site_Å": 0.08, "largest_move_of_a_host_atom_Å": 0.09, "the_cell's_moment_μB": 0, "highest_filled_orbital": {"eV": -0.23, "percent_on_the_guest": 2}, "lowest_empty_orbital": {"eV": 0.84, "percent_on_the_guest": 80}}, "+1": {"nearest_atoms_Å": {"P": [2.44, 2.44, 2.45, 2.45]}, "guest_off_its_site_Å": 0.07, "largest_move_of_a_host_atom_Å": 0.12, "the_cell's_moment_μB": 1, "moment_on_the_guest_μB": 0.7, "highest_filled_orbital": {"eV": 0.59, "percent_on_the_guest": 79}, "lowest_empty_orbital": {"eV": 1.06, "percent_on_the_guest": 82}}, "0": {"nearest_atoms_Å": {"P": [2.46, 2.46, 2.48, 2.48]}, "guest_off_its_site_Å": 0.04, "largest_move_of_a_host_atom_Å": 0.11, "the_cell's_moment_μB": 2, "moment_on_the_guest_μB": 1.3, "highest_filled_orbital": {"eV": 0.98, "percent_on_the_guest": 81}, "lowest_empty_orbital": {"eV": 2.15, "percent_on_the_guest": 58}}}}, "HSE06": {"moments_and_shares": "Hirshfeld's and Voronoi's, in our DFT code", "nearest_atoms_of_the_replaced_atom_Å": {"P": [2.37, 2.37, 2.37, 2.37]}, "by_charge": {"+2": {"nearest_atoms_Å": {"P": [2.4, 2.4, 2.4, 2.4]}, "guest_off_its_site_Å": 0.09, "largest_move_of_a_host_atom_Å": 0.09, "the_cell's_moment_μB": 0, "highest_filled_orbital": {"eV": -0.28, "percent_on_the_guest": 1}, "lowest_empty_orbital": {"eV": 1.35, "percent_on_the_guest": 54}}, "+1": {"nearest_atoms_Å": {"P": [2.42, 2.43, 2.44, 2.44]}, "guest_off_its_site_Å": 0.08, "largest_move_of_a_host_atom_Å": 0.1, "the_cell's_moment_μB": 1, "moment_on_the_guest_μB": 0.79, "highest_filled_orbital": {"eV": 0.36, "percent_on_the_guest": 51}, "lowest_empty_orbital": {"eV": 1.64, "percent_on_the_guest": 56}}, "0": {"nearest_atoms_Å": {"P": [2.44, 2.44, 2.46, 2.47]}, "guest_off_its_site_Å": 0.05, "largest_move_of_a_host_atom_Å": 0.1, "the_cell's_moment_μB": 2, "moment_on_the_guest_μB": 1.49, "highest_filled_orbital": {"eV": 0.8, "percent_on_the_guest": 56}, "lowest_empty_orbital": {"eV": 2.55, "percent_on_the_guest": 25}}}}, "DD-RSH-CAM": {"moments_and_shares": "Hirshfeld's and Voronoi's, in our DFT code", "nearest_atoms_of_the_replaced_atom_Å": {"P": [2.37, 2.37, 2.37, 2.37]}, "by_charge": {"+2": {"nearest_atoms_Å": {"P": [2.4, 2.4, 2.4, 2.4]}, "guest_off_its_site_Å": 0.09, "largest_move_of_a_host_atom_Å": 0.09, "the_cell's_moment_μB": 0, "highest_filled_orbital": {"eV": -0.29, "percent_on_the_guest": 1}, "lowest_empty_orbital": {"eV": 1.63, "percent_on_the_guest": 53}}, "+1": {"nearest_atoms_Å": {"P": [2.42, 2.42, 2.43, 2.44]}, "guest_off_its_site_Å": 0.08, "largest_move_of_a_host_atom_Å": 0.1, "the_cell's_moment_μB": 1, "moment_on_the_guest_μB": 0.8, "highest_filled_orbital": {"eV": 0.22, "percent_on_the_guest": 49}, "lowest_empty_orbital": {"eV": 1.9, "percent_on_the_guest": 55}}, "0": {"nearest_atoms_Å": {"P": [2.45, 2.45, 2.46, 2.47]}, "guest_off_its_site_Å": 0.05, "largest_move_of_a_host_atom_Å": 0.1, "the_cell's_moment_μB": 2, "moment_on_the_guest_μB": 1.51, "highest_filled_orbital": {"eV": 0.63, "percent_on_the_guest": 55}, "lowest_empty_orbital": {"eV": 2.78, "percent_on_the_guest": 23}}}}}, "structure": {"host": {"relaxed_in": "r²SCAN", "relaxed_by": "our DFT code", "cell": {"a": 5.478}, "sites": [["Al", "4a", 0, 0, 0], ["P", "4c", 0.25, 0.25, 0.25]], "starting_structure": "a measured one from the Crystallography Open Database"}, "defect_in_r²SCAN": {"supercell_vectors_Å": [[-8.218, 0.0, 8.218], [0.0, 8.218, 8.218], [-8.218, 8.218, 0.0]], "the_16_nearest_atoms_from_the_guest_by_charge_Å": {"+2": [["P", -1.37, 1.45, -1.36], ["P", 1.35, 1.48, 1.35], ["P", 1.41, -1.33, -1.44], ["P", -1.45, -1.33, 1.41], ["Al", 2.78, -2.71, 0.03], ["Al", 0.03, -2.71, 2.78], ["Al", -0.06, -2.71, -2.8], ["Al", -2.81, -2.71, -0.06], ["Al", 2.76, 0.03, 2.76], ["Al", -2.79, 0.03, -2.78], ["Al", 2.77, 0.14, -2.8], ["Al", -2.8, 0.14, 2.77], ["Al", -0.07, 2.85, 2.76], ["Al", 2.76, 2.85, -0.07], ["Al", 0.04, 2.85, -2.78], ["Al", -2.78, 2.85, 0.05]], "+1": [["P", 1.44, -1.37, -1.43], ["P", -1.46, -1.36, 1.41], ["P", 1.37, 1.51, 1.36], ["P", -1.38, 1.49, -1.37], ["Al", 0.01, -2.7, 2.77], ["Al", -0.03, -2.7, -2.78], ["Al", 2.78, -2.71, 0.02], ["Al", 2.75, 0.05, 2.75], ["Al", -2.8, -2.71, -0.04], ["Al", -2.76, 0.05, -2.76], ["Al", 2.76, 0.1, -2.78], ["Al", -2.78, 0.1, 2.76], ["Al", -0.04, 2.84, 2.75], ["Al", 2.75, 2.84, -0.05], ["Al", 0.02, 2.83, -2.76], ["Al", -2.77, 2.83, 0.03]], "0": [["P", 1.43, -1.39, -1.44], ["P", -1.44, -1.39, 1.43], ["P", 1.41, 1.47, 1.41], ["P", -1.42, 1.46, -1.42], ["Al", 2.76, -2.72, 0.0], ["Al", 0.0, -2.72, 2.76], ["Al", -0.01, -2.72, -2.76], ["Al", -2.77, -2.72, -0.01], ["Al", 2.75, 0.05, 2.75], ["Al", -2.76, 0.05, -2.76], ["Al", 2.76, 0.05, -2.76], ["Al", -2.76, 0.05, 2.75], ["Al", -0.01, 2.8, 2.75], ["Al", 2.75, 2.8, -0.01], ["Al", -2.75, 2.8, 0.0], ["Al", 0.0, 2.8, -2.75]]}}}, "notes": {"on all the methods": ["Charges from +2 to −2 were calculated, in a supercell of 54 atoms whose images lie 11.6 Å apart. There, at one mean-value k-point, away from Γ, VASP relaxed 35 defect structures with PBEsol, and then, with r²SCAN, the best at each charge that the defect held. A relaxation stops, often at its first step in the second functional, once it is predicted to gain under 4 meV more in the first or 8 meV in the second (16 after its first step), and that gain is counted. One that runs out of steps may have up to 50 meV left. The size correction (after Kumagai and Oba) uses a static permittivity of 9.5. Of the structures in PBEsol, 16 began from random distortions, at charges of +2, +1, 0 and −1. Where PBEsol left other forms near the best there, the lowest few were relaxed in r²SCAN too. That stage found no clearly lower state that is counted.", "Only the nearest neighbours are listed, so longer bonds may be left out.", "Every value leaves out spin–orbit coupling, which in r²SCAN narrows the host's gap by 0.02 eV (1%).", "The host was relaxed with its symmetry kept. On a coarser k-mesh that both codes took, VASP's gap with the supercell's PAW files differs from our DFT code's in HSE06 by +0.004 eV (+0.2%), and in DD-RSH-CAM by +0.014 eV (+0.6%).", "DD-RSH-CAM's share of exact exchange comes from the electronic permittivity in r²SCAN, and wasn't made self-consistent. Fitted to the screening in the random-phase approximation on r²SCAN's bands, its inverse range is 1.23 Å⁻¹.", "The search can still miss a lower structure. In 91 settled defects of a random sample, twelve further random starting structures at each charge that they held lowered the least energy at some Fermi level by over 0.1 eV in 11, in r²SCAN's first supercell. The median of those falls was 0.4 eV (17% of the gap), and the largest 1.9 eV. Counting unstable charges too, 27 of 424 states fell by over 0.1 eV. This record's values include no such further random structures.", "To scale any error here, 0.1 eV is 4.4% of this crystal's gap in HSE06. The tests and other runs of ours that the methods' notes cite mostly used earlier builds of the programs."], "on r²SCAN": ["Aligned by the mean electrostatic potential, HSE06's valence-band top lies 0.30 eV below r²SCAN's, and its conduction-band bottom 0.05 eV above r²SCAN's, whose gap is 1.93 eV with the supercell's settings. Unless it is said below, a deep level stays put while those edges move, so its depth changes by that edge's shift.", "With r²SCAN, VASP also relaxed the states that are stable or nearly so in a larger supercell, of 128 atoms whose images lie 15.5 Å apart, and corrected them likewise. That changed their energies by +0.03 eV at +2, +0.04 eV at +1, +0.02 eV at 0 and −0.01 eV at −1. The results include those changes, while the structures and the relaxation that follows a capture are the first cell's. Any other charge takes the change of the nearest one that was repeated. Counting from the valence-band top, the first cell alone gave (+2/+1) at 0.50 eV; (+1/0) at 1.12 eV.", "No negative state was found to be stable in the gap (though the crossing (0/−1) lies only 0.25 eV inside the conduction band).", "At a charge of +2, it has 4 P at 2.42 Å, where Al had 4 P at 2.37 Å. At a charge of +1, with one unpaired electron and 84% of the atoms' spin on one Nb, it has 4 P at 2.45 Å, where Al had 4 P at 2.37 Å. At a charge of 0, with two unpaired electrons and 85% of the atoms' spin on one Nb, it has 4 P at 2.47 Å, where Al had 4 P at 2.37 Å.", "At a charge of +1 the defect can capture an electron from the conduction-band bottom, which frees 1.18 eV. The atoms then move, by 0.9 amu^½ Å in mass-weighted distance, and give 0.17 eV to phonons, so the emission peaks at 1.01 eV. Of that relaxation, 0.06 eV is the correction for the cell's size, mostly for the ions' polarisation beyond it. The motion and its forces are only those within the cell. By the forces that set off that motion, the phonons' mean energy is 46 meV, and so the Huang–Rhys factor is 3.7. That makes the band 0.21 eV wide at half its height in the cold, and 0.25 eV at 300 K. The two states' parabolas cross 1.5 eV up, which is the classical barrier to capture without light. Any error in HSE06's gap passes into these energies. Stiff modes rule the phonons' mean energy, so the Huang–Rhys factor is a lower bound. This isn't the light of a transition within Nb's own d or f shells, which wasn't calculated. In our tests of an earlier version of this method in GaN, emission peaks were 0.15 to 0.9 eV too low, or 4 to 26% of its gap.", "Where Nb has a partly filled d or f shell, its levels are less sure, since r²SCAN misplaces such a shell.", "With the Fermi level at the valence-band top, the formation energy is 8.44 eV at a charge of −2. By these runs that charge is never stable, and in a larger cell the defect may not keep it.", "The chemical potentials rest on energies at 0 K in r²SCAN, by our DFT code, of the elements, the host and any competing phases, each relaxed within its symmetry and searched for lower magnetic states in small cells. Those phases were picked from lists of known and predicted crystals by earlier calculations and learned potentials' estimates, so one may have been missed. Unmeasured cells that seem to be only the host with a little of the guest weren't counted.", "The formation energy depends only on the difference between the two chemical potentials, and other pairs may give the same."], "on HSE06": ["Our DFT code then relaxed the perfect cell and five of the defect's structures in HSE06, on the same lattice. The perfect cell's atoms hardly moved. The valence-band top is the perfect cell's highest level, moved by HSE06's step from its k-point to the true top, and the gap of 2.3 eV is HSE06's by our DFT code.", "At each structure's end our DFT code searched for a lower electronic state, with the net spin free. The atoms were held in that search, so it can miss a state that is lower only once they have moved. For the states that count it found none more than 0.03 eV lower.", "With r²SCAN, VASP also relaxed the states that are stable or nearly so in a larger supercell, of 128 atoms whose images lie 15.5 Å apart, and corrected them likewise. That changed their energies by +0.03 eV at +2, +0.04 eV at +1, +0.02 eV at 0 and −0.01 eV at −1. HSE06 wasn't run in that cell, and its energies at those charges are given the same changes. Any other charge takes the change of the nearest one that was repeated.", "As the Fermi level rises through the gap, the defect's charge goes from +2 to +1, then 0. (+2/+1) lies 0.33 eV above the valence-band top and 1.95 eV below the conduction-band bottom. (+1/0) lies 1.00 eV above the valence-band top and 1.28 eV below the conduction-band bottom. No negative state was found to be stable in the gap (though the crossing (0/−1) lies only 0.17 eV inside the conduction band).", "Counting from the valence-band top, the study from r²SCAN's energies, in the same gap, has (+2/+1) at 0.51 eV; (+1/0) at 1.10 eV.", "At a charge of +2, it has 4 P at 2.40 Å, where Al had 4 P at 2.37 Å. At a charge of +1, with one unpaired electron and 78% of the atoms' spin on one Nb, it has 4 P at 2.43 Å, where Al had 4 P at 2.37 Å. At a charge of 0, with two unpaired electrons and 74% of the atoms' spin on one Nb, it has 4 P at 2.45 Å, where Al had 4 P at 2.37 Å.", "The defect's own relaxation in HSE06 gained 0.01 eV at +2, 0.01 eV at +1, 0.01 eV at 0, 0.01 eV at −1 and 0.01 eV at −2.", "At a charge of +1 the defect can capture an electron from the conduction-band bottom, which frees 1.28 eV. The atoms then move, by 0.9 amu^½ Å in mass-weighted distance, and give 0.18 eV to phonons, so the emission peaks at 1.10 eV. Of that relaxation, 0.06 eV is the correction for the cell's size, mostly for the ions' polarisation beyond it. The motion and its forces are only those within the cell. By the forces that set off that motion, the phonons' mean energy is 46 meV, and so the Huang–Rhys factor is 3.9. That makes the band 0.22 eV wide at half its height in the cold, and 0.25 eV at 300 K. The two states' parabolas cross 1.7 eV up, which is the classical barrier to capture without light. Any error in HSE06's gap passes into these energies. Stiff modes rule the phonons' mean energy, so the Huang–Rhys factor is a lower bound. This isn't the light of a transition within Nb's own d or f shells, which wasn't calculated. This hybrid's light, as it's calculated here, wasn't checked against measurement.", "Where Nb has a partly filled d or f shell, its levels are less sure, since its starting structures and spins come from semilocal functionals, and a hybrid too can misplace such a shell."], "on DD-RSH-CAM": ["Our DFT code then relaxed the perfect cell and five of the defect's structures in DD-RSH-CAM, on the same lattice. The perfect cell's atoms hardly moved. The valence-band top is the perfect cell's highest level, moved by DD-RSH-CAM's step from its k-point to the true top, and the gap of 2.5 eV is DD-RSH-CAM's by our DFT code. DD-RSH-CAM's share of exact exchange falls from 100% at short range to 14% at long range, which is the inverse of the crystal's electronic permittivity, and is half way between at 0.4 Å.", "At each structure's end our DFT code searched for a lower electronic state, with the net spin free. The atoms were held in that search, so it can miss a state that is lower only once they have moved. For the states that count it found none more than 0.03 eV lower.", "With r²SCAN, VASP also relaxed the states that are stable or nearly so in a larger supercell, of 128 atoms whose images lie 15.5 Å apart, and corrected them likewise. That changed their energies by +0.03 eV at +2, +0.04 eV at +1, +0.02 eV at 0 and −0.01 eV at −1. DD-RSH-CAM wasn't run in that cell, and its energies at those charges are given the same changes. Any other charge takes the change of the nearest one that was repeated.", "As the Fermi level rises through the gap, the defect's charge goes from +2 to +1, then 0. (+2/+1) lies 0.41 eV above the valence-band top and 2.08 eV below the conduction-band bottom. (+1/0) lies 1.05 eV above the valence-band top and 1.44 eV below the conduction-band bottom. No negative state was found to be stable in the gap (though the crossing (0/−1) lies only 0.08 eV inside the conduction band).", "Counting from the valence-band top, the study from r²SCAN's energies, in HSE06's gap of 2.3 eV, has (+2/+1) at 0.51 eV; (+1/0) at 1.10 eV. That puts (+2/+1) 1.78 eV and (+1/0) 1.18 eV below HSE06's conduction-band bottom.", "At a charge of +2, it has 4 P at 2.40 Å, where Al had 4 P at 2.37 Å. At a charge of +1, with one unpaired electron and 80% of the atoms' spin on one Nb, it has 4 P at 2.43 Å, where Al had 4 P at 2.37 Å. At a charge of 0, with two unpaired electrons and 76% of the atoms' spin on one Nb, it has 4 P at 2.46 Å, where Al had 4 P at 2.37 Å.", "The defect's own relaxation in DD-RSH-CAM gained 0.01 eV at +2, 0.01 eV at +1, 0.01 eV at 0, 0.01 eV at −1 and 0.01 eV at −2.", "At a charge of +1 the defect can capture an electron from the conduction-band bottom, which frees 1.44 eV. The atoms then move, by 0.9 amu^½ Å in mass-weighted distance, and give 0.19 eV to phonons, so the emission peaks at 1.25 eV. Of that relaxation, 0.06 eV is the correction for the cell's size, mostly for the ions' polarisation beyond it. The motion and its forces are only those within the cell. By the forces that set off that motion, the phonons' mean energy is 47 meV, and so the Huang–Rhys factor is 4.0. That makes the band 0.22 eV wide at half its height in the cold, and 0.26 eV at 300 K. The two states' parabolas cross 2.1 eV up, which is the classical barrier to capture without light. Any error in DD-RSH-CAM's gap passes into these energies. Stiff modes rule the phonons' mean energy, so the Huang–Rhys factor is a lower bound. This isn't the light of a transition within Nb's own d or f shells, which wasn't calculated. This hybrid's light, as it's calculated here, wasn't checked against measurement.", "Where Nb has a partly filled d or f shell, its levels are less sure, since its starting structures and spins come from semilocal functionals, and a hybrid too can misplace such a shell."]}, "run_times": ["HSE06 single point, with a search for lower states, in our DFT code, 2 runs (54 atoms): 66 to 102 s each on 8 vCPUs (AMD EPYC, Intel Xeon).", "HSE06 relaxation, with a search for lower states, in our DFT code, 6 runs (54 atoms): 26 to 344 s each on 8 vCPUs (AMD EPYC, Intel Xeon).", "HSE06 band edges of the host in our DFT code (2 atoms): 4 s on 16 vCPUs (AMD EPYC).", "DD-RSH-CAM single point, with a search for lower states, in our DFT code, 2 runs (54 atoms): 87 to 103 s each on 8 vCPUs (AMD EPYC).", "DD-RSH-CAM relaxation, with a search for lower states, in our DFT code, 6 runs (54 atoms): 34 to 560 s each on 8 vCPUs (AMD EPYC).", "DD-RSH-CAM band edges of the host in our DFT code (2 atoms): 5 s on 16 vCPUs (AMD EPYC).", "HSE06 single point of a reference in our DFT code, 2 runs (1 atoms): 11 to 20 s each on 8 vCPUs (AMD EPYC).", "r²SCAN single point, with a search for lower states, in our DFT code, 4 runs (54 atoms): 22 to 66 s each on 8 vCPUs (AMD EPYC, Intel Xeon).", "r²SCAN single point of a reference in our DFT code, 2 runs (1 atoms): 5 s each on 8 vCPUs (AMD EPYC, Intel Xeon).", "G₀W₀ of the host in our DFT code (2 atoms): 26 s on 16 vCPUs (Intel Xeon).", "G₀W₀ of a doped supercell in our DFT code (54 atoms): 35 s on 16 vCPUs (Intel Xeon)."]}